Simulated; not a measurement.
{"formula": "ZrOF2", "space_group": "Pca2_1", "property": "dielectric response", "method": {"name": "r²SCAN perturbation theory for the field, and r²SCAN+rVV10 finite displacements for the vibrations, at 0 K", "program": "dft", "known_error": "In our tests against measurements, in r²SCAN, electronic permittivities under 5, in transition metals' compounds, were typically 10% off (4 crystals), and static ones under 20 were 4% off (85, mostly measured at room temperature)."}, "notes": ["The indices and the reflectance, at normal incidence, hold well below the gap and above the vibrations, and the polarisability is by Clausius and Mossotti's relation. A single permittivity is a mean over directions, and the single index and the reflectance follow from the mean electronic permittivity. The principal indices are listed lowest first, and the birefringence is their spread.", "Tensors have x along a and y in the plane of a and b, and a Born tensor is that of the atom at its site's listed position, with a row for each direction of the field. An element's sites are numbered in the structure's order.", "The listed frequencies are harmonic, at Γ and transverse, with each degenerate set given once. Stability away from Γ wasn't calculated.", "The remaining notes are on the crystal's structure and ground state.", "The gap of a halide in r²SCAN+rVV10 is typically 25 to 35% too narrow, by our tests."], "caution": "Some of these results are doubtful; see the notes after them.", "values": {"static_permittivity": 12.9, "electronic_permittivity": 3.19, "ionic_permittivity": 9.7, "refractive_index": 1.79, "principal_refractive_indices": [1.636, 1.846, 1.865], "birefringence": 0.229, "reflectance_below_the_gap": 0.079, "electronic_polarisability_Å3_per_formula_unit": 4.93, "static_permittivity_tensor": [[15.0, 0, 0], [0, 4.97, 0], [0, 0, 18.7]], "electronic_permittivity_tensor": [[3.41, 0, 0], [0, 2.68, 0], [0, 0, 3.48]], "born_charges_e": [{"site": "Zr", "mean": 4.8, "tensor": [[5.37, 0.08, -0.14], [-0.04, 3.54, 0.04], [0.41, 0.22, 5.49]]}, {"site": "O", "mean": -2.22, "tensor": [[-2.46, -0.9, -0.26], [-0.38, -1.56, 0.46], [-0.28, 0.83, -2.64]]}, {"site": "F1", "mean": -1.26, "tensor": [[-1.25, 0.09, 0.54], [0.09, -1.09, 0.14], [0.66, 0.13, -1.46]]}, {"site": "F2", "mean": -1.31, "tensor": [[-1.66, 0.03, -0.86], [-0.01, -0.89, 0.1], [-0.79, 0.04, -1.39]]}], "infrared_active_frequencies_cm-1": [81, 85, 135, 149, 187, 196, 205, 213, 238, 242, 254, 261, 275, 296, 297, 302, 320, 329, 355, 362, 375, 390, 406, 411, 440, 444, 459, 484, 501, 525, 568, 676, 748], "permittivity_that_each_adds": [0.03, 1.27, 0.12, 0.1, 0.48, 0.2, 0.0, 0.01, 2.25, 0.67, 1.3, 0.06, 0.37, 0.03, 0.06, 0.07, 0.0, 0.16, 0.11, 0.22, 0.16, 0.51, 0.13, 0.48, 0.06, 0.11, 0.26, 0.15, 0.07, 0.0, 0.13, 0.01, 0.11], "other_optical_frequencies_cm-1": [101, 144, 191, 223, 284, 328, 385, 393, 443, 459, 557, 650], "highest_polar_longitudinal_frequency_cm-1": 802}, "structure": {"cell": {"a": 5.267, "b": 7.444, "c": 4.997}, "sites": [["Zr", "4a", 0.0247, 0.1815, 0], ["O", "4a", 0.1449, 0.0388, 0.3427], ["F", "4a", 0.1831, 0.3361, 0.6978], ["F", "4a", 0.2063, 0.7037, 0.7941]], "relaxed_in": "r²SCAN+rVV10", "starting_structure": "a calculated one from the Open Quantum Materials Database"}, "ground_state": {"method": "r²SCAN+rVV10", "program": "dft", "energy_above_hull_meV_per_atom": 52, "magnetic_order": "none"}, "notes_on_the_results": {"notes": ["Light that passes straight through the layers has indices of 1.846 and 1.865, which differ by 0.019.", "For a field straight across the layers the static permittivity is 4.97. Of the 9.70 that the ions add to the mean permittivity, 2.25 comes from the vibration at 238 cm⁻¹ (kinetic energy 40% F, 39% Zr and 21% O), 1.30 from that at 254 cm⁻¹ (56% Zr, 24% F and 19% O) and 1.27 from that at 85 cm⁻¹ (57% F, 28% O and 15% Zr). The polar vibrations' mean frequency, weighted by what each adds and taken over inverse squares, is 179 cm⁻¹.", "The lowest optical vibration's kinetic energy is 52% Zr and 44% F, and the highest one's 91% O.", "In this method a strain lowers the structure's energy, so it is mechanically unstable, and these values are for it undistorted."]}, "run_times": {"this_property": ["r²SCAN+rVV10 finite-difference Γ-point phonons with their ground state (16 atoms, 75 k-points): 2.1 min on 16 vCPUs (Intel Xeon).", "r²SCAN DFPT permittivity and Born charges with their ground state (16 atoms, 75 k-points, further k-points of its own for the field's response): 9 s on 16 vCPUs (AMD EPYC).", "Together these used 37 vCPU-minutes."]}}